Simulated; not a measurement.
{"formula": "La12Ru6Bi", "space_group": "Im-3", "property": "electric field gradients and quadrupole couplings", "method": {"name": "r²SCAN", "program": "dft", "known_error": "In our tests on 74 crystals, 83 quadrupole couplings of various elements lay typically 10% from the measured ones, and within 25% four times in five, though small ones can be far off."}, "notes": ["The gradients are for atoms at rest. Vzz is the tensor's principal value of largest size. A coupling is the size of eQVzz/h, for the isotope's tabulated quadrupole moment Q (Stone, IAEA, INDC(NDS)-0833, 2021).", "Spin–orbit coupling is left out, which can move the gradients at and beside Bi. In our tests it moved some heavy elements' by next to nothing, and Bi's in Bi₂Se₃ by over half."], "caution": "Some of these results are doubtful; see the notes after them.", "values": {"sites": {"La": {"Vzz_1e21_V_per_m2": -12.3, "asymmetry": 0.36, "Vzz_axis": "at 88° to its shortest bond (to Ru)", "isotope": "139La", "quadrupole_coupling_size_MHz": 61.3, "highest_NQR_line_MHz": 13.0}, "Ru": {"Vzz_1e21_V_per_m2": 6.03, "asymmetry": 0.98, "isotope": "101Ru", "quadrupole_coupling_size_MHz": 67.1, "highest_NQR_line_MHz": 17.8}, "Bi": {"Vzz_1e21_V_per_m2": 0.0}}}, "structure": {"cell": {"a": 10.355}, "sites": [["La", "24g", 0, 0.196, 0.3131], ["Ru", "12e", 0.1316, 0, 0.5], ["Bi", "2a", 0, 0, 0]], "relaxed_in": "r²SCAN", "starting_structure": "a calculated one from the Alexandria database"}, "ground_state": {"method": "r²SCAN", "program": "dft", "energy_above_hull_meV_per_atom": 92, "magnetic_order": "none"}, "notes_on_the_results": {"notes": ["At Ru, a coarser mesh of k-points may change the gradient by up to a quarter, or by 0.04 × 10²¹ V/m² where it is small.", "Where the asymmetry is near 1, Vzz's sign and axis say little."]}, "run_times": {"this_property": ["r²SCAN single point with electric field gradients, 2 runs (19 atoms): 17 s (6×6×6 k-mesh) and 18 s (7×7×7 k-mesh) on 16 vCPUs (Intel Xeon)."]}}